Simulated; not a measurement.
{"formula": "Cu2BeSnSe4", "space_group": "I-4", "property": "surface energy and band edges", "of": {"face": "(1 1 0)", "terminations": ["Se, with CuSn at 0.10 Å beneath it as cut", "Se, with CuBe at 0.11 Å beneath it as cut"]}, "method": {"name": "r²SCAN on a slab, with HSE06 for the band edges that are marked so", "program": "dft", "known_error": "In our tests on ten faces, ionisation energies were on average 0.4 eV off in HSE06 and 0.8 in r²SCAN, and up to 1.1 and 1.7 too low (MgO), and seven faces' affinities 0.3 and 0.4 eV off on average, and up to 0.9 and 1.2; the surface energy is untested."}, "notes": ["The band edges given are the crystal's own.", "The surface stress is rough: in our test on one face of a metal, it went from 0.8 to 1.9 N/m with the mesh and the thickness.", "The cut breaks 4.6 Cu–Se (2.41 to 2.42 Å), 2.3 Be–Se (2.25 Å) and 2.3 Sn–Se (2.57 Å) bonds per nm², for the two new faces together.", "The slab's two sides differ, so its energy and stress are their means, and any pair of numbers is in the order of the terminations.", "The slab is bare and stoichiometric. A learned potential (PET-OMat) chose its cut and starting positions, from which r²SCAN relaxed it, with its middle held. A reconstruction may have been missed.", "The values leave out spin–orbit coupling.", "The remaining notes are on the crystal's structure and ground state.", "r²SCAN puts Cu's and Ag's filled d levels too high, so such a compound's gap is typically 0.6 to 1.1 eV too narrow, and can close."], "caution": "Some of these results are doubtful; see the notes after them.", "values": {"mean_surface_energy_J_per_m2": 0.5, "ionisation_energy_eV": [5.29, 5.58], "electron_affinity_eV": [4.81, 5.09], "ionisation_energy_hse06_eV": [5.51, 6.21], "electron_affinity_hse06_eV": [4.31, 5.01], "work_function_eV": [5.24, 5.53], "mean_tensile_surface_stress_averaged_over_directions_N_per_m": 0.6, "outer_atoms_move_out_from_slab_middle_A": [{"Se": 0.09}, {"Se": -0.02}]}, "structure": {"cell": {"a": 5.593, "c": 11.016}, "sites": [["Cu", "2a", 0, 0, 0], ["Cu", "2c", 0, 0.5, 0.25], ["Be", "2b", 0, 0, 0.5], ["Sn", "2d", 0, 0.5, 0.75], ["Se", "8g", 0.224, 0.2507, 0.3871]], "relaxed_in": "r²SCAN", "starting_structure": "a calculated one, made by putting other elements into a structure from the Materials Project or the Crystallography Open Database and relaxing it with the learned potential PET-OMat", "slab": {"atoms": 40, "thickness_A": 19.8, "surface_cell": {"a": 6.78, "b": 6.78, "gamma": 108.6}}}, "ground_state": {"method": "r²SCAN", "program": "dft", "energy_above_hull_meV_per_atom": 18, "magnetic_order": "none"}, "notes_on_the_results": {"notes": ["The slab has no gap, because its faces have states of their own or charge passes between them. Moments or a larger reconstruction could open a gap and lower the energy.", "HSE06 was run on a mesh that is coarse for a slab with no gap, so its band edges are less sure.", "Another cut of this face gives 0.56 J/m², as the mean of its two sides."]}, "run_times": {"this_property": ["The learned potential PET-OMat, first guess at the structure, which DFT may not use (8 atoms): 11 s on 4 vCPUs (AMD EPYC).", "The learned potential PET-OMat, screening and relaxations of candidate slabs, 5 runs (at most 128 atoms): from 60 s (1 face) to 7.1 min (14 faces) on 16 vCPUs (AMD EPYC), summing to 12 min.", "r²SCAN single point, 47 runs: from 21 s (32 atoms, 8 k-points, cell with vacuum) to 21 min (144 atoms, 20 k-points, cell with vacuum) on 16 vCPUs (AMD EPYC), summing to 2.8 h.", "r²SCAN single point, 6 runs: from 27 s (8 atoms, 225 k-points) to 49 s (24 atoms, 9 k-points, cell with vacuum) on 4 vCPUs (AMD EPYC), summing to 3.8 min.", "r²SCAN relaxation in a fixed cell, 18 runs (cell with vacuum): from 45 s (24 atoms, 16 k-points, 5 steps) to 20 min (144 atoms, 14 k-points, 8 steps) on 16 vCPUs (AMD EPYC), summing to 80 min.", "HSE06 single point with band energies (8 atoms, 5×5×5 k-mesh, bands at 1 k-point): 47 s on 16 vCPUs (AMD EPYC).", "r²SCAN single point with band energies, 2 runs (8 atoms, bands at 1 k-point): 12 s (5×5×5 k-mesh) and 13 s (128 k-points) on 4 vCPUs (AMD EPYC).", "r²SCAN single point with band energies (48 atoms, 60 k-points, bands at 22 k-points, cell with vacuum): 4.4 min on 16 vCPUs (AMD EPYC).", "HSE06 single point, 2 runs (cell with vacuum): 14 min (24 atoms, 9 k-points) and 29 min (32 atoms, 8 k-points) on 16 vCPUs (AMD EPYC).", "HSE06 single point, 3 runs (cell with vacuum): from 43 min (48 atoms, 6 k-points) to 1.9 h (64 atoms, 4 k-points) on 32 vCPUs (AMD EPYC), summing to 3.8 h.", "Together these used 204 vCPU-hours.", "These runs were for 9 cuts of its faces together."]}}